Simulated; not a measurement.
{"formula": "Bi3SeS3", "space_group": "P2_1/m", "property": "Bader charges", "method": {"name": "r²SCAN+rVV10, with Bader's analysis of the density", "program": "our DFT code", "known_error": "In our tests on over 100 crystals, our DFT code's and VASP's mean charges of an element differed by 0.01 e in the median, and by about 0.3 e at most, in perchlorates, where our DFT code's match a calculation with all the electrons."}, "notes": ["Sites are numbered by element in the order of the structure's list, and are given only where an element's atoms differ by 0.05 e or more.", "A Bader charge is not an oxidation state: in a salt it's usually smaller, and in an alloy it also counts how the atoms share the space.", "Our own script averages the atoms' charges, and gives any maximum of the density on a bond between two like atoms of a non-metal or metalloid to those atoms.", "Electrons between the atoms, as in an electride, count as an atom's unless the density has a maximum there.", "The values leave out spin–orbit coupling."], "caution": "The crystal's structure or ground state is in some doubt; see the notes after the results.", "structure": {"cell": {"a": 8.922, "b": 3.893, "c": 11.351, "beta": 89.04}, "sites": [["Bi", "2e", 0.114, 0.25, 0.1417], ["Bi", "2e", 0.6402, 0.25, 0.1425], ["Bi", "2e", 0.6557, 0.25, 0.6092], ["Se", "2e", 0.6222, 0.25, 0.8742], ["S", "2e", 0.1235, 0.25, 0.8714], ["S", "2e", 0.1296, 0.25, 0.3771], ["S", "2e", 0.5877, 0.25, 0.3742]], "relaxed_in": "r²SCAN+rVV10", "starting_structure": "a calculated one from the Alexandria database"}, "values": {"mean_charges_e": {"Bi": 1.16, "Se": -0.81, "S": -0.89}, "charges_of_unlike_sites_e": {"Bi1": 1.07, "Bi2": 1.07, "Bi3": 1.34, "S1": -0.91, "S2": -0.82, "S3": -0.93}, "mean_basin_volumes_Å3": {"Bi": 23.9, "Se": 28.4, "S": 31.4}}, "ground_state": {"method": "r²SCAN+rVV10", "program": "our DFT code", "energy_above_hull_meV_per_atom": 123, "magnetic_order": "none"}, "notes_on_the_results": {"notes": ["The remaining notes are on the crystal's structure and ground state.", "Started from a learned potential's guess instead, DFT relaxes the crystal into another form, with space group P2_1/m and 26.60 Å³ per atom, which is 33 meV per atom lower, and which the energy above the hull doesn't count.", "Spin–orbit coupling takes the ground state's density of states at the Fermi level from 0.27 to 0.33 per eV per atom."]}, "run_times": {"this_property": ["Our DFT code, r²SCAN+rVV10 single point with Bader charges (14 atoms, 216 k-points): 17 s on 16 vCPUs (AMD EPYC)."]}}